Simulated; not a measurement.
{"formula": "Y2MgPdO6", "space_group": "R-3", "property": "relaxed structure and formation energy", "method": {"name": "r²SCAN", "program": "dft", "known_error": "On oxides and halides in our tests, it missed measured formation enthalpies by 0.07 eV per atom and volumes by 1% on average. Its competing phases and elements may have used any of our builds. Put on one zero, their energies agreed within 0.13 meV per atom in nine of ten, but about one magnetic run in fifty ended in another state."}, "notes": ["A learned potential took the relaxation's first steps, and DFT finished it. No distortion of lower symmetry was looked for, except any that an order of spins or orbitals brings, so the crystal may be unstable against one.", "The hull is built from a list of measured and predicted phases of these elements, in the same method. Most of those were relaxed by a learned potential and then loosely by DFT, which in a few left the potential's cell as it was.", "In our tests the cohesive energies of 22 transition metals missed by 0.4 eV per atom on average, and a compound carries its elements' errors in proportion.", "Through its 9 O, Y shares faces with 1 Mg and 1 Pd, edges with 6 Y, 3 Mg and 3 Pd, and corners with 6 Y. Through its 6 O, Mg shares faces with 2 Y, edges with 6 Y, and corners with 6 Pd. Through its 6 O, Pd shares faces with 2 Y, edges with 6 Y, and corners with 6 Mg.", "In our tests on compounds of Rh, Ir, Pd, Pt or Au with oxygen or a halogen, the gap in r²SCAN was typically 30 to 50% narrower than HSE06's, which may itself be too wide."], "structure": {"cell": {"a": 5.539, "c": 12.99}, "sites": [["Y", "6c", 0, 0, 0.2634], ["Mg", "3a", 0, 0, 0], ["Pd", "3b", 0, 0, 0.5], ["O", "18f", 0.0141, 0.4066, 0.2539]], "relaxed_in": "r²SCAN", "before_relaxation": {"source": "a calculated one from the Alexandria database", "space_group": "R-3", "cell": {"a": 5.608, "c": 13.312}, "sites": [["Y", "6c", 0, 0, 0.269], ["Mg", "3a", 0, 0, 0], ["Pd", "3b", 0, 0, 0.5], ["O", "18f", 0.0174, 0.4062, 0.2557]]}}, "values": {"formation_energy_eV_per_atom": -2.664, "energy_above_hull_meV_per_atom": 79, "cohesive_energy_eV_per_atom": 5.77, "band_gap_eV": 2.34, "gap_is_direct": true, "least_direct_gap_eV": 2.34, "density_g_per_cm3": 5.84, "volume_Å3_per_atom": 11.51, "magnetic_order": "none", "dimensions_of_bonding": 3, "is_polar": false, "nearest_neighbours_Å": {"Pd–O": 1.98, "Mg–O": 2.04, "Y–O": 2.22}, "neighbours": {"Y": "9 O (3 at 2.22, 3 at 2.53 and 3 at 2.97 Å) [3 more O at 3.33 Å]", "Mg": "6 O at 2.04 Å [MgO₆ octahedron, angles 83 to 97°]", "Pd": "6 O at 1.98 Å [PdO₆ octahedron]", "O": "1 Pd at 1.98 Å, 1 Mg at 2.04 Å and 3 Y (1 at 2.22, 1 at 2.53 and 1 at 2.97 Å)"}, "shortest_distances_of_other_pairs_Å": {"Y–Pd": 3.07, "Y–Mg": 3.32, "Y–Y": 3.68, "Mg–Pd": 3.86}, "lowest_mixture_of_other_formulas": [{"formula": "Y2Pd2O7", "space_group": "Fd-3m", "share_of_atoms": 0.55, "formation_energy_eV_per_atom": -2.147, "structure_is_from": "Alexandria"}, {"formula": "Y2O3", "space_group": "Ia-3", "share_of_atoms": 0.25, "formation_energy_eV_per_atom": -3.871, "structure_is_from": "the Materials Project"}, {"formula": "MgO", "space_group": "Fm-3m", "share_of_atoms": 0.2, "formation_energy_eV_per_atom": -2.973, "structure_is_from": "the Materials Project"}], "energy_above_that_mixture_meV_per_atom": 79}, "notes_on_the_results": {"notes": ["The formation energy is relative to hcp Y (ferromagnetic in r²SCAN, unlike the real metal; the moments lower that metal by about 40 meV per Y atom), hcp Mg, fcc Pd (ferromagnetic in r²SCAN, unlike the real metal; the moments lower that metal by about 10 meV per Pd atom) and O₂ molecules.", "Another structure of this formula, one from Alexandria in space group P2_1/c, lies 69 meV per atom below the crystal. That structure has a formation energy of −2.733 eV per atom and 11.4 Å³ per atom, and is listed with 20 atoms in its primitive cell. On its own mesh of k-points, that structure's gap is 2.2 eV in r²SCAN.", "No moments survive from a start with parallel spins.", "The band gap is direct, at the zone-boundary point k = (0, 0.5, 1). Here k is in the reciprocal axes of the conventional cell."]}, "run_times": {"relaxation_and_ground_state": ["The learned potential PET-MAD, first guess at the structure, which DFT may not use (10 atoms): 20 s on 4 vCPUs (AMD EPYC).", "r²SCAN single point, 2 runs (10 atoms): 8 s (80 k-points, spin-polarised) and 8 s (7×7×7 k-mesh) on 4 vCPUs (Intel Xeon).", "r²SCAN relaxation (10 atoms, 80 k-points, 6 steps): 10 s on 4 vCPUs (Intel Xeon).", "r²SCAN single point with band energies, 2 runs (10 atoms, 80 k-points): 6 s (bands at 7 k-points) and 12 s (bands at 91 k-points) on 4 vCPUs (Intel Xeon).", "Together these used 4.3 vCPU-minutes."]}}